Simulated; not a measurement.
{"formula": "Mg3Si2As4", "space_group": "C2/c", "property": "spin–orbit splittings at the band edges", "method": {"name": "r²SCAN with spin–orbit coupling", "program": "dft", "known_error": "In our tests on 11 semiconductors with no atom heavier than tellurium, r²SCAN's split-off energies were typically 5% under the measured ones (in Carrier and Wei, arXiv:cond-mat/0403409), while its gaps are usually too narrow, and its spin splittings have had only one test against measurement (Sakano et al., arXiv:1205.3005)."}, "notes": ["The bands, and so the gap, were made self-consistent with spin–orbit coupling, with no atom moved.", "The crystal has an inversion, which with time reversal keeps every level twofold, so no band's spins are split.", "Coordinates of k are in the reciprocal axes of the conventional cell."], "structure": {"cell": {"a": 8.523, "b": 15.453, "c": 6.659, "beta": 122.87}, "sites": [["Mg", "4e", 0, 0.0562, 0.25], ["Mg", "4e", 0, 0.3248, 0.25], ["Mg", "4e", 0, 0.5636, 0.25], ["Si", "8f", 0.1605, 0.1764, 0.8474], ["As", "8f", 0.2468, 0.3073, 0.7474], ["As", "8f", 0.2479, 0.4448, 0.2619]], "relaxed_in": "r²SCAN", "starting_structure": "a guess, made by putting other elements into another crystal's structure, and relaxing or resizing it with learned potentials"}, "values": {"r²SCAN_gap_without_the_coupling_eV": 1.04, "r²SCAN_gap_with_the_coupling_eV": 1.02, "valence_top_at": "Γ", "conduction_bottom_at": "near k = (0.5, 0, −0.25)", "valence_spin_splitting_meV": 0, "valence_spin_splitting_coefficient_α_eV_Å": 0, "conduction_spin_splitting_meV": 0, "conduction_spin_splitting_coefficient_α_eV_Å": 0}, "ground_state": {"method": "r²SCAN", "program": "dft", "energy_above_hull_meV_per_atom": 79, "magnetic_order": "none"}, "notes_on_the_results": {"notes": ["Without the coupling, neither edge is a threefold level that lies clear of the other bands, so no split-off energy is given.", "The remaining notes are on the crystal's structure and ground state.", "At its size, the gap in r²SCAN is typically 20 to 40% too narrow, by our tests, and can be under half the real one."]}, "run_times": {"this_property": ["r²SCAN+SOC single point with band energies (18 atoms, 36 k-points, with a search for the band edges over many further k-points): 26 s on 16 vCPUs (AMD EPYC)."]}}